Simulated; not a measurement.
{"formula": "LaMgAuP2", "space_group": "P3m1", "property": "electric field gradients and quadrupole couplings", "method": {"name": "r²SCAN", "program": "dft", "known_error": "These runs use's own PAW data, which differ from the ground state's."}, "notes": ["The gradients are for atoms at rest. Vzz is the tensor's principal value of largest size. A coupling is the size of eQVzz/h, for the isotope's tabulated quadrupole moment Q (Stone, IAEA, INDC(NDS)-0833, 2021). A site's number counts its element's sites in the structure's order.", "Spin–orbit coupling is left out, which can move the gradients at and beside Au. In our tests it moved some heavy elements' by next to nothing, and Bi's in Bi₂Se₃ by over half."], "values": {"sites": {"La": {"Vzz_1e21_V_per_m2": 1.46, "asymmetry": 0.0, "isotope": "139La", "quadrupole_coupling_size_MHz": 7.27, "highest_NQR_line_MHz": 1.56}, "Mg": {"Vzz_1e21_V_per_m2": -0.41, "asymmetry": 0.0, "isotope": "25Mg", "quadrupole_coupling_size_MHz": 1.99, "highest_NQR_line_MHz": 0.596}, "Au": {"Vzz_1e21_V_per_m2": 13.9, "asymmetry": 0.0, "Vzz_axis": "along c (towards a neighbouring P)", "isotope": "197Au", "quadrupole_coupling_size_MHz": 184, "highest_NQR_line_MHz": 91.8}, "P1": {"Vzz_1e21_V_per_m2": -3.44, "asymmetry": 0.0}, "P2": {"Vzz_1e21_V_per_m2": 3.38, "asymmetry": 0.0}}}, "structure": {"cell": {"a": 4.243, "c": 6.985}, "sites": [["La", "1a", 0, 0, 0], ["Mg", "1b", "1/3", "2/3", 0.4005], ["Au", "1c", "2/3", "1/3", 0.664], ["P", "1b", "1/3", "2/3", 0.7658], ["P", "1c", "2/3", "1/3", 0.2674]], "relaxed_in": "r²SCAN", "starting_structure": "a calculated one, made by putting other elements into a structure from the Materials Project or the Crystallography Open Database and relaxing it with the learned potential PET-OMat"}, "ground_state": {"method": "r²SCAN", "program": "dft", "energy_above_hull_meV_per_atom": 0, "magnetic_order": "none"}, "notes_on_the_results": {"notes": ["By Löwdin's projections in the DFT code, Au's d orbitals hold 9.67 electrons, and dxy + dx²−y² − (dxz + dyz)/2 − dz² is 0.00, with z along the axis of Vzz. These counts move charge from anions to cations, so they compare only between sites with like neighbours, and to about 0.03 electron. A positive imbalance makes Vzz more positive, but uneven p orbitals, which aren't counted, often outweigh it.", "The gradient at Au is less sure than the known error says. Those of linear gold(I) were 11 to 38% too small, and those of square-planar gold(III) up to 1.9 mm/s off, most of all where the measured one is near zero.", "The remaining notes are on the crystal's structure and ground state.", "At its size, the gap in r²SCAN is typically 20 to 40% too narrow, by our tests, and can be under half the real one."]}, "run_times": {"this_property": ["r²SCAN single point with electric field gradients (5 atoms, 450 k-points): 17 s on 4 vCPUs (Intel Xeon).", "r²SCAN single point (5 atoms, 450 k-points): 10 s on 4 vCPUs (AMD EPYC).", "Together these used 1.8 vCPU-minutes."]}}